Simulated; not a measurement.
{"formula": "CaGe4O9", "space_group": "C2", "property": "infrared spectrum", "method": {"name": "r²SCAN, from the harmonic vibrations at Γ and the Born charges", "program": "dft", "known_error": "In our tests of r²SCAN on 200 measured infrared and Raman lines of 41 crystals, half of the frequencies were within 1.6% and nine in ten within 7%, soft ones worst, but no intensity was compared with a measurement."}, "notes": ["By symmetry, the optical modes are 18A + 21B, seen in both Raman and infrared spectra.", "Only a few kinds of bond are examined in naming a mode's motion, so it may also stretch others.", "The lines are at their harmonic, transverse frequencies. Stability away from Γ wasn't calculated. Intensities are areas, averaged over directions and for a mole of the formula as it's written. A relative one has the largest as 100. Brackets give the direction of the field that is absorbed. Only the main shares of the kinetic energy are given.", "The remaining notes are on the crystal's structure and ground state.", "The gap in r²SCAN is typically 20 to 30% too narrow, by our tests."], "values": {"infrared_active_lines": 39, "strongest_line_cm-1": 749, "its_intensity_km_per_mol": 1590, "total_intensity_km_per_mol": 9401, "highest_polar_longitudinal_frequency_cm-1": 937, "lines": [{"frequency_cm-1": 102, "symmetry": "B (⊥ b)", "relative_intensity": 4, "raman_active": true, "kinetic_energy": "Ca 62%, Ge 23%"}, {"frequency_cm-1": 139, "symmetry": "A (∥ b)", "relative_intensity": 12, "raman_active": true, "kinetic_energy": "O 55%, Ge 37%"}, {"frequency_cm-1": 140, "symmetry": "B (⊥ b)", "relative_intensity": 8, "raman_active": true, "kinetic_energy": "O 42%, Ca 32%, Ge 27%"}, {"frequency_cm-1": 165, "symmetry": "B (⊥ b)", "relative_intensity": 0, "raman_active": true, "kinetic_energy": "Ca 44%, Ge 34%, O 22%"}, {"frequency_cm-1": 173, "symmetry": "A (∥ b)", "relative_intensity": 1, "raman_active": true, "kinetic_energy": "O 47%, Ge 45%"}, {"frequency_cm-1": 174, "symmetry": "B (⊥ b)", "relative_intensity": 0, "raman_active": true, "kinetic_energy": "Ge 67%, O 28%"}, {"frequency_cm-1": 178, "symmetry": "B (⊥ b)", "relative_intensity": 10, "raman_active": true, "kinetic_energy": "O 72%, Ge 23%"}, {"frequency_cm-1": 190, "symmetry": "A (∥ b)", "relative_intensity": 4, "raman_active": true, "kinetic_energy": "Ca 37%, Ge 35%, O 29%"}, {"frequency_cm-1": 214, "symmetry": "B (⊥ b)", "relative_intensity": 19, "raman_active": true, "kinetic_energy": "O 51%, Ge 45%"}, {"frequency_cm-1": 216, "symmetry": "A (∥ b)", "relative_intensity": 23, "raman_active": true, "kinetic_energy": "O 45%, Ge 34%, Ca 21%"}, {"frequency_cm-1": 233, "symmetry": "B (⊥ b)", "relative_intensity": 8, "raman_active": true, "kinetic_energy": "O 63%, Ge 23%"}, {"frequency_cm-1": 249, "symmetry": "B (⊥ b)", "relative_intensity": 16, "raman_active": true, "kinetic_energy": "Ge 52%, O 33%"}, {"frequency_cm-1": 258, "symmetry": "A (∥ b)", "relative_intensity": 3, "raman_active": true, "kinetic_energy": "O 52%, Ge 40%"}, {"frequency_cm-1": 263, "symmetry": "B (⊥ b)", "relative_intensity": 54, "raman_active": true, "kinetic_energy": "O 73%, Ge 26%"}, {"frequency_cm-1": 271, "symmetry": "A (∥ b)", "relative_intensity": 7, "raman_active": true, "kinetic_energy": "Ge 49%, O 44%"}, {"frequency_cm-1": 333, "symmetry": "A (∥ b)", "relative_intensity": 0, "raman_active": true, "kinetic_energy": "O 62%, Ge 38%"}, {"frequency_cm-1": 339, "symmetry": "B (⊥ b)", "relative_intensity": 7, "raman_active": true, "kinetic_energy": "Ge 51%, O 48%"}, {"frequency_cm-1": 350, "symmetry": "B (⊥ b)", "relative_intensity": 3, "raman_active": true, "kinetic_energy": "O 64%, Ge 35%"}, {"frequency_cm-1": 355, "symmetry": "A (∥ b)", "relative_intensity": 16, "raman_active": true, "kinetic_energy": "O 75%, Ge 25%"}, {"frequency_cm-1": 366, "symmetry": "B (⊥ b)", "relative_intensity": 8, "raman_active": true, "kinetic_energy": "O 60%, Ge 40%"}, {"frequency_cm-1": 408, "symmetry": "A (∥ b)", "relative_intensity": 1, "raman_active": true, "kinetic_energy": "O 62%, Ge 38%"}, {"frequency_cm-1": 431, "symmetry": "A (∥ b)", "relative_intensity": 0, "raman_active": true, "kinetic_energy": "O 72%, Ge 27%"}, {"frequency_cm-1": 441, "symmetry": "B (⊥ b)", "relative_intensity": 2, "raman_active": true, "kinetic_energy": "O 77%, Ge 23%"}, {"frequency_cm-1": 456, "symmetry": "B (⊥ b)", "relative_intensity": 3, "raman_active": true, "kinetic_energy": "O 90%", "motion": "stretches Ge–O"}, {"frequency_cm-1": 459, "symmetry": "A (∥ b)", "relative_intensity": 0, "raman_active": true, "kinetic_energy": "O 98%"}, {"frequency_cm-1": 492, "symmetry": "A (∥ b)", "relative_intensity": 16, "raman_active": true, "kinetic_energy": "O 96%", "motion": "stretches Ge–O"}, {"frequency_cm-1": 531, "symmetry": "B (⊥ b)", "relative_intensity": 6, "raman_active": true, "kinetic_energy": "O 86%", "motion": "stretches Ge–O"}, {"frequency_cm-1": 545, "symmetry": "A (∥ b)", "relative_intensity": 44, "raman_active": true, "kinetic_energy": "O 66%, Ge 33%", "motion": "stretches Ge–O"}, {"frequency_cm-1": 569, "symmetry": "A (∥ b)", "relative_intensity": 1, "raman_active": true, "kinetic_energy": "O 99%"}, {"frequency_cm-1": 572, "symmetry": "B (⊥ b)", "relative_intensity": 51, "raman_active": true, "kinetic_energy": "O 71%, Ge 28%", "motion": "stretches Ge–O"}, {"frequency_cm-1": 720, "symmetry": "A (∥ b)", "relative_intensity": 45, "raman_active": true, "kinetic_energy": "O 92%", "motion": "stretches Ge–O"}, {"frequency_cm-1": 726, "symmetry": "B (⊥ b)", "relative_intensity": 60, "raman_active": true, "kinetic_energy": "O 88%", "motion": "stretches Ge–O"}, {"frequency_cm-1": 749, "symmetry": "B (⊥ b)", "relative_intensity": 100, "raman_active": true, "kinetic_energy": "O 81%, Ge 19%", "motion": "stretches Ge–O"}, {"frequency_cm-1": 815, "symmetry": "A (∥ b)", "relative_intensity": 1, "raman_active": true, "kinetic_energy": "O 88%", "motion": "stretches Ge–O"}, {"frequency_cm-1": 822, "symmetry": "B (⊥ b)", "relative_intensity": 4, "raman_active": true, "kinetic_energy": "O 87%", "motion": "stretches Ge–O"}, {"frequency_cm-1": 838, "symmetry": "A (∥ b)", "relative_intensity": 2, "raman_active": true, "kinetic_energy": "O 94%", "motion": "stretches Ge–O"}, {"frequency_cm-1": 862, "symmetry": "B (⊥ b)", "relative_intensity": 11, "raman_active": true, "kinetic_energy": "O 91%", "motion": "stretches Ge–O"}, {"frequency_cm-1": 902, "symmetry": "B (⊥ b)", "relative_intensity": 18, "raman_active": true, "kinetic_energy": "O 96%", "motion": "stretches Ge–O"}, {"frequency_cm-1": 904, "symmetry": "A (∥ b)", "relative_intensity": 23, "raman_active": true, "kinetic_energy": "O 95%", "motion": "stretches Ge–O"}]}, "structure": {"cell": {"a": 7.208, "b": 11.119, "c": 4.715, "beta": 116.13}, "sites": [["Ca", "2a", 0, 0, 0], ["Ge", "2a", 0, 0.6865, 0], ["Ge", "2b", 0, 0.5105, 0.5], ["Ge", "4c", 0.2249, 0.286, 0.3173], ["O", "2a", 0, 0.2295, 0], ["O", "4c", 0.1051, 0.8168, 0.8467], ["O", "4c", 0.1441, 0.5718, 0.8755], ["O", "4c", 0.2017, 0.4211, 0.4918], ["O", "4c", 0.2218, 0.6731, 0.4023]], "relaxed_in": "r²SCAN", "starting_structure": "a calculated one from the Open Quantum Materials Database"}, "ground_state": {"method": "r²SCAN", "program": "dft", "energy_above_hull_meV_per_atom": 27, "magnetic_order": "none"}, "notes_on_the_results": {"notes": ["The Born charges, as means over directions and each element's atoms, are 2.58 for Ca, 3.65 for Ge and −1.91 for O. A line's dipole needn't follow from the mean Born charges, since their principal values run from 1.98 to 2.89 for Ca, from 2.95 to 4.93 for Ge and from −3.20 to −1.13 for O."]}, "run_times": {"this_property": ["r²SCAN DFPT Γ-point phonons, permittivity and Born charges with their ground state (14 atoms, 60 k-points, further k-points of its own for the field's response): 36 s on 16 vCPUs (AMD EPYC)."]}}